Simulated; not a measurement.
{"formula": "MgCrO4", "space_group": "Cmcm", "property": "Seebeck coefficient against doping and temperature", "of": {"carriers": "electrons"}, "method": {"name": "Boltzmann equation at a constant relaxation time, on r²SCAN's bands with spin–orbit coupling", "program": "The DFT code and BoltzTraP2 26.3.1"}, "notes": ["BoltzTraP2 interpolated the bands from 117 k-points that symmetry leaves distinct, and misses further points near the edges by about 1 meV.", "Each mass is that of one parabolic band with as many electrons and the same conductivity or Seebeck coefficient.", "The values without an axis are for grains of all orientations side by side.", "While one sign of carrier conducts, the coefficient depends on how the relaxation time changes with energy, and not on its length. The second set of values has scattering in proportion to the density of states, which in doped crystals missed measurements by more, nearly always falling short, and sometimes had the wrong sign.", "Doping only moves the Fermi level in the static crystal's bands, which is crude at 10²¹ per cm³. Phonon drag and polarons are left out, and whether the crystal can be so doped or so heated isn't calculated.", "The remaining notes are on the crystal's structure and ground state.", "In a chromate or an alkali metal's vanadate, the gap in r²SCAN can be too wide, as four were by 15 to 23% in our tests."], "caution": "Some of these results are doubtful; see the notes after them.", "values": {"net_doping_per_cm3": [1e+18, 1e+19, 1e+20, 1e+21], "seebeck_coefficient_microvolt_per_K": {"300 K": [-657, -459, -268, -121], "600 K": [-771, -573, -376, -194], "900 K": [-825, -626, -429, -236]}, "seebeck_coefficient_with_scattering_by_density_of_states_microvolt_per_K": {"300 K": [-586, -389, -198, -55], "600 K": [-687, -489, -293, -116], "900 K": [-748, -550, -353, -164]}, "seebeck_coefficient_by_axis_microvolt_per_K": {"a": {"300 K": [-690, -493, -301, -150], "600 K": [-805, -607, -409, -219], "900 K": [-846, -648, -450, -253]}, "b": {"300 K": [-648, -450, -258, -102], "600 K": [-748, -549, -353, -169], "900 K": [-802, -604, -406, -214]}, "c": {"300 K": [-652, -454, -263, -121], "600 K": [-772, -574, -378, -197], "900 K": [-828, -630, -432, -240]}}, "conductivity_over_relaxation_time_1e18_per_ohm_m_s": {"300 K": [0.0089, 0.089, 0.87, 8.1], "600 K": [0.0076, 0.076, 0.75, 7.0], "900 K": [0.006, 0.06, 0.59, 5.6]}, "conductivity_over_relaxation_time_by_axis_1e18_per_ohm_m_s": {"a": {"300 K": [0.0046, 0.046, 0.47, 5.6], "600 K": [0.0053, 0.053, 0.53, 5.5], "900 K": [0.0048, 0.048, 0.48, 4.7]}, "b": {"300 K": [0.011, 0.11, 1.1, 9.1], "600 K": [0.0081, 0.081, 0.8, 6.9], "900 K": [0.0058, 0.057, 0.57, 5.1]}, "c": {"300 K": [0.011, 0.11, 1.1, 9.7], "600 K": [0.0093, 0.093, 0.92, 8.6], "900 K": [0.0074, 0.074, 0.74, 7.0]}}, "fermi_level_above_the_conduction_band_bottom_eV": {"300 K": [-0.13, -0.07, -0.01, 0.09], "600 K": [-0.33, -0.21, -0.09, 0.05], "900 K": [-0.56, -0.38, -0.2, -0.01]}, "conductivity_mass_in_electron_masses": {"300 K": [3.2, 3.2, 3.2, 3.5], "600 K": [3.7, 3.7, 3.8, 4.0], "900 K": [4.7, 4.7, 4.7, 5.0]}, "seebeck_mass_in_electron_masses": {"300 K": [3.5, 3.6, 3.6, 4.5], "600 K": [4.3, 4.3, 4.3, 4.5], "900 K": [4.3, 4.3, 4.3, 4.3]}, "highest_power_factor_over_relaxation_time_1e10_W_per_m_K2_s": {"300 K": 12, "600 K": 26, "900 K": 31}, "doping_at_that_power_factor_per_cm3": {"300 K": 1e+21, "600 K": 1e+21, "900 K": 1e+21}, "seebeck_coefficient_at_that_power_factor_microvolt_per_K": {"300 K": -121, "600 K": -194, "900 K": -236}, "gap_of_these_bands_eV": 2.67}, "structure": {"cell": {"a": 5.485, "b": 8.314, "c": 6.345}, "sites": [["Mg", "4a", 0, 0, 0], ["Cr", "4c", 0, 0.3587, 0.25], ["O", "8f", 0, 0.2467, 0.0438], ["O", "8g", 0.2479, 0.973, 0.25]], "relaxed_in": "r²SCAN", "starting_structure": "a calculated one from the Materials Project"}, "ground_state": {"method": "r²SCAN", "program": "dft", "energy_above_hull_meV_per_atom": 0, "magnetic_order": "none"}, "notes_on_the_results": {"notes": ["The bands have a gap of 2.67 eV, against a gap of 2.67 eV without spin–orbit coupling.", "Within 0.3 eV of their bottom, the conduction bands have minima at the zone-boundary point k = (0, 1, 0) (one valley), at Γ (one valley, 0.09 eV higher) and at the zone-boundary point k = (0, 0, 0.5) (one valley, 0.25 eV higher). Here k is in the reciprocal axes of the conventional cell. Valleys with a barrier of under 15 meV between them count as one.", "The highest power factor is sought among the dopings of 10¹⁷ to 10²¹ per cm³ that give the coefficient the carriers' own sign, and leave the Fermi level within 0.5 eV of the gap. At 300, 600 and 900 K it is still rising at one of those limits."], "on_the_method": {"known_error": "In our only tests with gaps over 1 eV in r²SCAN, on three oxides and TiCoSb, whose gaps reach 2.2 eV, it fell short of all 14 measured coefficients, typically by a third."}}, "run_times": {"this_property": ["r²SCAN+SOC single point with band energies, 2 runs (12 atoms, 60 k-points): 11 s (bands at 60 k-points) and 15 s (bands at 97 k-points) on 16 vCPUs (AMD EPYC).", "BoltzTraP2, band interpolation and Boltzmann transport (12 atoms, 12 bands, 117 irreducible k-points): 6 s on 4 vCPUs (AMD EPYC).", "BoltzTraP2, band interpolation and search for valleys (12 atoms, 12 bands, 117 irreducible k-points): 3 s on 4 vCPUs (AMD EPYC).", "Together these used 7.5 vCPU-minutes."]}}